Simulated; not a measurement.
{"formula": "TlSrTaS4", "space_group": "P2_1/m", "property": "Bader charges", "method": {"name": "r²SCAN+rVV10, with Bader's analysis of the density", "program": "our DFT code", "known_error": "In our tests on over 100 crystals, our DFT code's and VASP's mean charges of an element differed by 0.01 e in the median, and by about 0.3 e at most, in perchlorates, where our DFT code's match a calculation with all the electrons."}, "notes": ["A Bader charge is not an oxidation state: in a salt it's usually smaller, and in an alloy it also counts how the atoms share the space.", "Our own script averages the atoms' charges, and gives any maximum of the density on a bond between two like atoms of a non-metal or metalloid to those atoms.", "The values leave out spin–orbit coupling.", "The remaining notes are on the crystal's structure and ground state.", "The gap in r²SCAN+rVV10 is typically 20 to 30% too narrow, by our tests."], "structure": {"cell": {"a": 7.011, "b": 6.821, "c": 8.623, "beta": 107.68}, "sites": [["Tl", "2e", 0.229, 0.25, 0.4345], ["Sr", "2e", 0.2655, 0.25, 0.943], ["Ta", "2e", 0.7137, 0.25, 0.8088], ["S", "2e", 0.9051, 0.25, 0.073], ["S", "2e", 0.9081, 0.25, 0.6412], ["S", "4f", 0.4987, 0.0093, 0.2361]], "relaxed_in": "r²SCAN+rVV10", "starting_structure": "a calculated one from the Alexandria database"}, "values": {"mean_charges_e": {"Tl": 0.69, "Sr": 1.56, "Ta": 2.03, "S": -1.07}, "mean_basin_volumes_Å3": {"Tl": 31.2, "Sr": 19.2, "Ta": 14.1, "S": 33.0}}, "ground_state": {"method": "r²SCAN+rVV10", "program": "our DFT code", "energy_above_hull_meV_per_atom": 24, "magnetic_order": "none"}, "run_times": {"this_property": ["Our DFT code, r²SCAN+rVV10 single point with Bader charges (14 atoms, 96 k-points): 11 s on 16 vCPUs (AMD EPYC)."]}}